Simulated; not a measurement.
{"material": "amorphous SiO₂/largely crystalline HfO₂ with an oxide layer of 75% Mo and 25% Tc", "family": "dipole layers between amorphous silica and largely crystalline hafnia", "design": {"dopant": "Tc", "codopant": "Mo", "share": 75}, "added_cations_1e14_per_cm2": {"Mo": 5.44, "Tc": 1.81}, "method": "Learned potentials made this structure. NEP89 quenched the two films, and PET-MAD relaxed them, and then, with every mass set to 25 u, melted the middle of the stack at 5000 K, held it at 3200 K for 4.5 ps, cooled it to 1400 K in 9 ps and then to 100 K, and relaxed it. r²SCAN at 500 eV (PAW, Γ point, dipole correction) then relaxed it for up to 12 steps, towards 0.12 eV/Å. Atoms tagged 0 stayed where the potentials put them, and those tagged 2 moved as one body. The undoped stacks' and crystalline oxides' values were calculated beforehand in the DFT code, with the same PAW files. A threshold shift is the vacuum step of a blank, which is the same stack with a layer of HfO₂, less this stack's. In trials with Tc alone, no chain of bonds joined the silica to the hafnia in 8 of 11 cells. The shift of such a cell is that of two separate faces with the oxide between them, and not of a bonded gate stack.", "check_against_measurements": "This method missed its check: for six elements, differences between mean shifts were 0.32 V off, where 0.25 was allowed and predicting no change gives 0.44. That supports a large change's direction, and not its size. The other quantities are unchecked. No measured shift was compared for Mo. No measured shift was compared for Tc.", "limits": "There is no silicon channel, gate metal or fixed charge, and the layer was put at the interface by hand. The potentials have no explicit long-range electrostatics. PET-MAD's energies favour large dipoles more than r²SCAN's do, so it probably exaggerates differences between layers. The slab's free faces can set its gap. The melt's height is fixed by an assumed volume for each oxide, which the added thickness mostly repeats.", "note": "This is one small glass. Its step scatters from glass to glass by 0.6 to 1.2 V, depending on the layer, so only the mean of many is a prediction. A state's shares are as the DFT code divides it among the atoms, and another division would give other shares.", "zero_of_the_shifts": "The blank only adds HfO₂ to HfO₂, which should shift nothing, yet its vacuum step lies 0.26 ± 0.05 V from that of the stack with no layer, for an unknown cause. So the zero of these shifts is unsure by about that much, and those from the blank were mostly more negative than the measured ones.", "left_out_of_the_mean_because": "the gap was under 0.2 eV", "r2SCAN": {"vacuum_step_hafnia_less_silica_eV": -2.718, "slab_gap_eV": 0.03, "highest_filled_state_shares": {"O": 0.94, "Si": 0.06, "Hf": 0.0, "Tc": 0.0, "Mo": 0.0}, "lowest_empty_state_shares": {"O": 0.44, "Si": 0.0, "Hf": 0.03, "Tc": 0.35, "Mo": 0.17}, "threshold_shift_V": 1.451, "largest_force_left_eV_per_angstrom": 0.08, "dopants": {"Mo": {"effective_coordination_number": 3.86, "oxygen_bond_angstrom": 1.783, "share_of_its_oxygens_on_Si": 0.21, "share_of_its_oxygens_on_Hf": 0.42}, "Tc": {"effective_coordination_number": 3.78, "oxygen_bond_angstrom": 1.722, "share_of_its_oxygens_on_Si": 0.0, "share_of_its_oxygens_on_Hf": 0.38}}, "Si_O_Si_bridges": 45, "oxygens_on_one_Si": 6, "O_O_bonds": 0}, "structure_from_the_learned_potentials": {"cell_angstrom": [10.5, 10.5, 31.0], "elements": "O O Si O O O O O O Si Si O Si Si Si O O O Si O O O Si O O O Si Si O O Si O O O Si O Si O O Si O O O O O Si O Si O Si Si O O Si Si Si O O O O O Si O O O O Si Si O O O O Hf O O Hf Hf O O Hf O O O Hf O O O O O O O O O Hf O O O Hf Hf O O Hf O Hf O O Hf O Hf O Hf O O O Hf O Hf Hf O O O O O Hf Hf O Hf Hf Hf Hf O O O O O O Hf O O O O Hf O O Tc O O O Mo O O O O Mo O Mo O O O O O Tc O O O Mo O O O O O O Mo O Mo O O", "tags": "011110111000001011111011111000010110111000100010011000110110111011010101211221211111222112112222112221111222212121111222221121121111112211222222111111111111111111111111111111111", "positions_angstrom": [[4.499, 5.243, 7.962], [2.234, 2.715, 9.361], [6.934, 5.348, 11.603], [8.681, 7.283, 14.093], [2.695, 7.975, 11.794], [5.368, 9.921, 7.792], [8.556, 5.286, 11.481], [9.291, 0.294, 10.295], [10.433, 6.434, 9.962], [0.792, 3.009, 8.613], [7.914, 2.068, 6.338], [8.447, 5.785, 8.472], [2.76, 0.124, 5.598], [0.438, 2.083, 5.828], [9.405, 7.108, 8.853], [2.792, 8.955, 5.184], [0.634, 4.364, 11.395], [10.106, 7.84, 7.667], [10.145, 5.619, 11.288], [8.554, 8.2, 9.795], [9.692, 8.906, 12.125], [0.823, 3.657, 5.443], [3.812, 8.516, 10.681], [6.096, 0.62, 9.811], [7.776, 2.427, 10.868], [6.366, 3.98, 12.312], [1.067, 3.057, 12.241], [3.788, 9.513, 7.985], [1.086, 4.467, 7.894], [6.609, 2.054, 5.333], [2.963, 7.455, 6.015], [4.406, 7.237, 9.927], [4.731, 3.863, 5.708], [4.899, 2.774, 10.459], [4.652, 5.68, 9.541], [4.02, 1.155, 5.179], [3.32, 3.24, 10.45], [0.146, 6.506, 12.572], [4.834, 9.382, 11.581], [8.201, 5.135, 7.015], [9.337, 1.757, 5.585], [6.716, 5.608, 6.446], [10.347, 2.009, 11.948], [8.079, 3.522, 7.042], [2.84, 0.066, 7.217], [6.01, 0.874, 8.208], [6.148, 5.435, 10.185], [5.057, 2.26, 5.866], [9.622, 5.495, 6.244], [9.305, 1.876, 10.668], [6.226, 2.606, 11.443], [3.342, 8.028, 7.492], [1.396, 0.926, 5.138], [5.08, 5.308, 6.433], [9.932, 7.79, 13.239], [7.104, 6.901, 14.132], [7.493, 1.018, 7.529], [0.711, 8.336, 14.157], [6.586, 6.586, 12.623], [1.676, 6.366, 6.032], [3.496, 4.856, 10.331], [6.006, 10.448, 11.306], [9.968, 2.796, 9.506], [4.261, 6.503, 5.635], [3.319, 9.548, 9.556], [8.061, 9.844, 17.066], [0.707, 5.04, 6.382], [8.753, 9.373, 10.871], [0.707, 1.94, 7.41], [2.603, 2.727, 11.824], [5.08, 1.998, 7.479], [5.896, 1.249, 12.278], [9.041, 4.696, 24.323], [0.3, 5.273, 15.371], [5.56, 8.407, 17.566], [3.79, 2.109, 25.429], [7.29, 2.11, 25.431], [4.019, 3.965, 14.865], [5.539, 6.058, 25.804], [3.74, 5.705, 21.368], [1.974, 2.227, 22.1], [6.496, 2.767, 15.492], [9.685, 7.371, 21.732], [9.393, 0.043, 18.579], [0.286, 8.833, 24.047], [9.042, 3.254, 25.853], [3.789, 8.832, 24.044], [10.07, 7.325, 16.813], [6.044, 2.108, 21.594], [3.794, 6.11, 23.845], [3.673, 0.823, 20.623], [6.693, 5.628, 15.051], [7.284, 8.831, 24.046], [9.034, 9.945, 24.33], [7.288, 6.112, 23.845], [9.035, 0.81, 25.803], [2.126, 4.856, 22.302], [0.547, 5.716, 21.371], [5.537, 9.948, 24.333], [7.294, 3.582, 24.037], [2.039, 3.251, 25.847], [0.325, 8.963, 21.268], [5.523, 10.081, 22.272], [7.763, 7.045, 21.988], [5.383, 4.564, 22.279], [0.29, 6.112, 23.844], [5.542, 4.698, 24.322], [5.538, 0.813, 25.81], [0.286, 7.355, 25.433], [9.218, 10.082, 22.214], [3.788, 7.356, 25.433], [0.314, 0.092, 16.935], [9.034, 8.5, 25.858], [5.553, 0.773, 18.361], [0.124, 1.672, 21.766], [1.713, 7.434, 21.279], [7.339, 0.467, 21.58], [0.288, 2.109, 25.427], [2.038, 6.056, 25.8], [3.792, 3.58, 24.035], [2.038, 0.81, 25.8], [0.286, 0.861, 23.844], [7.15, 8.558, 20.856], [7.247, 3.821, 21.543], [7.284, 7.356, 25.434], [8.623, 2.194, 21.855], [5.823, 7.609, 19.572], [2.038, 9.943, 24.328], [3.458, 4.507, 18.64], [3.859, 9.255, 21.561], [9.541, 1.609, 15.001], [4.757, 7.442, 21.576], [5.568, 0.111, 15.819], [9.257, 4.863, 17.585], [3.796, 0.861, 23.846], [2.038, 8.499, 25.856], [3.93, 2.443, 21.952], [8.91, 4.932, 22.222], [7.285, 0.862, 23.847], [0.29, 3.581, 24.033], [5.535, 8.503, 25.862], [2.042, 4.695, 24.322], [9.038, 6.058, 25.802], [5.54, 3.256, 25.848], [0.543, 1.261, 15.648], [3.477, 8.518, 14.45], [7.63, 7.144, 18.269], [3.964, 3.705, 20.466], [2.339, 7.67, 13.579], [3.337, 2.354, 18.347], [2.119, 5.342, 19.864], [7.893, 0.465, 19.7], [4.438, 9.142, 19.697], [9.372, 6.979, 18.302], [2.514, 5.99, 14.116], [5.59, 4.177, 15.631], [7.779, 3.608, 19.573], [4.535, 6.06, 19.394], [9.644, 2.127, 18.148], [6.973, 5.89, 20.686], [1.484, 0.547, 14.464], [3.931, 0.752, 18.781], [1.953, 9.846, 22.196], [3.034, 10.258, 17.776], [7.347, 9.641, 11.611], [1.751, 4.474, 15.286], [0.238, 0.356, 20.214], [10.005, 5.772, 19.601], [6.489, 8.234, 14.831], [0.032, 3.46, 20.418], [1.231, 3.372, 13.815], [1.346, 2.749, 16.265], [6.47, 9.309, 16.356], [2.461, 4.946, 16.882], [9.418, 3.708, 18.927], [9.953, 8.575, 19.244], [5.184, 4.393, 17.35]]}, "structure_after_r2SCAN": {"cell_angstrom": [10.5, 10.5, 31.0], "elements": "O O Si O O O O O O Si Si O Si Si Si O O O Si O O O Si O O O Si Si O O Si O O O Si O Si O O Si O O O O O Si O Si O Si Si O O Si Si Si O O O O O Si O O O O Si Si O O O O Hf O O Hf Hf O O Hf O O O Hf O O O O O O O O O Hf O O O Hf Hf O O Hf O Hf O O Hf O Hf O Hf O O O Hf O Hf Hf O O O O O Hf Hf O Hf Hf Hf Hf O O O O O O Hf O O O O Hf O O Tc O O O Mo O O O O Mo O Mo O O O O O Tc O O O Mo O O O O O O Mo O Mo O O", "tags": "011110111000001011111011111000010110111000100010011000110110111011010101211221211111222112112222112221111222212121111222221121121111112211222222111111111111111111111111111111111", "positions_angstrom": [[4.499, 5.243, 7.962], [2.208, 2.715, 9.397], [6.829, 5.427, 11.634], [8.49, 7.421, 14.062], [2.567, 8.06, 11.759], [5.368, 9.921, 7.792], [8.448, 5.419, 11.523], [9.185, 0.352, 10.268], [10.387, 6.459, 9.978], [0.792, 3.009, 8.613], [7.914, 2.068, 6.338], [8.447, 5.785, 8.472], [2.76, 0.124, 5.598], [0.438, 2.083, 5.828], [9.391, 7.127, 8.834], [2.792, 8.955, 5.184], [0.499, 4.442, 11.496], [10.114, 7.837, 7.657], [10.038, 5.704, 11.319], [8.539, 8.228, 9.777], [9.601, 9.028, 12.123], [0.823, 3.657, 5.443], [3.743, 8.566, 10.684], [6.039, 0.676, 9.817], [7.738, 2.513, 10.86], [6.318, 4.035, 12.337], [0.967, 3.115, 12.275], [3.788, 9.513, 7.985], [1.086, 4.467, 7.894], [6.609, 2.054, 5.333], [2.963, 7.455, 6.015], [4.346, 7.273, 9.958], [4.731, 3.863, 5.708], [4.834, 2.814, 10.525], [4.594, 5.719, 9.534], [4.02, 1.155, 5.179], [3.264, 3.29, 10.488], [0.018, 6.641, 12.581], [4.737, 9.454, 11.597], [8.201, 5.135, 7.015], [9.337, 1.757, 5.585], [6.716, 5.608, 6.446], [10.295, 2.033, 11.934], [8.079, 3.522, 7.042], [2.84, 0.066, 7.217], [6.01, 0.874, 8.208], [6.078, 5.477, 10.2], [5.057, 2.26, 5.866], [9.622, 5.495, 6.244], [9.254, 1.927, 10.65], [6.197, 2.661, 11.459], [3.342, 8.028, 7.492], [1.396, 0.926, 5.138], [5.08, 5.308, 6.433], [9.772, 7.911, 13.245], [6.898, 7.09, 14.126], [7.493, 1.018, 7.529], [0.559, 8.435, 14.167], [6.414, 6.67, 12.629], [1.676, 6.366, 6.032], [3.43, 4.9, 10.32], [5.94, 10.492, 11.304], [9.955, 2.828, 9.498], [4.261, 6.503, 5.635], [3.281, 9.585, 9.54], [7.544, 10.336, 17.005], [0.707, 5.04, 6.382], [8.676, 9.42, 10.832], [0.707, 1.94, 7.41], [2.516, 2.844, 11.87], [5.08, 1.998, 7.479], [5.905, 1.288, 12.289], [8.506, 5.338, 24.247], [0.016, 5.432, 15.236], [5.018, 8.864, 17.425], [3.254, 2.751, 25.353], [6.754, 2.752, 25.355], [3.796, 4.148, 15.0], [5.003, 6.7, 25.728], [3.286, 6.24, 21.339], [1.39, 2.852, 22.033], [6.249, 3.077, 15.845], [9.164, 7.964, 21.609], [8.822, 0.638, 18.485], [-0.25, 9.474, 23.971], [8.507, 3.895, 25.777], [3.254, 9.473, 23.968], [9.594, 7.837, 16.69], [5.513, 2.715, 21.538], [3.258, 6.752, 23.769], [3.112, 1.3, 20.508], [6.409, 5.886, 15.104], [6.748, 9.472, 23.97], [8.498, 10.586, 24.254], [6.752, 6.753, 23.769], [8.499, 1.452, 25.727], [1.59, 5.532, 22.235], [0.087, 6.344, 21.201], [5.002, 10.59, 24.258], [6.758, 4.223, 23.961], [1.503, 3.893, 25.771], [-0.23, 9.573, 21.161], [4.937, 10.685, 22.182], [7.244, 7.617, 21.875], [4.987, 5.325, 22.211], [-0.246, 6.754, 23.768], [5.006, 5.34, 24.246], [5.002, 1.455, 25.734], [-0.249, 7.997, 25.358], [8.68, 10.712, 22.134], [3.252, 7.998, 25.357], [-0.176, 0.479, 16.938], [8.498, 9.141, 25.782], [5.084, 1.203, 18.135], [-0.452, 2.268, 21.659], [1.182, 8.096, 21.08], [6.782, 1.06, 21.507], [-0.248, 2.75, 25.351], [1.502, 6.698, 25.724], [3.256, 4.222, 23.959], [1.502, 1.451, 25.724], [-0.25, 1.503, 23.768], [6.606, 9.148, 20.758], [6.722, 4.406, 21.46], [6.748, 7.997, 25.358], [8.08, 2.804, 21.804], [5.327, 8.14, 19.446], [1.502, 10.585, 24.252], [3.031, 4.961, 18.659], [3.291, 9.795, 21.446], [9.379, 1.848, 14.776], [4.234, 8.031, 21.453], [5.177, 0.376, 15.512], [8.652, 5.446, 17.475], [3.26, 1.503, 23.77], [1.502, 9.141, 25.78], [3.328, 2.783, 21.849], [8.342, 5.556, 22.142], [6.749, 1.503, 23.771], [-0.246, 4.223, 23.957], [4.999, 9.144, 25.786], [1.506, 5.337, 24.246], [8.502, 6.7, 25.726], [5.005, 3.897, 25.772], [0.291, 1.502, 15.597], [3.312, 8.531, 14.412], [7.119, 7.72, 18.083], [3.473, 4.244, 20.543], [2.148, 7.738, 13.523], [2.945, 2.815, 18.372], [1.646, 5.872, 19.786], [7.352, 1.089, 19.636], [3.907, 9.713, 19.556], [8.862, 7.54, 18.169], [2.304, 6.028, 14.024], [5.322, 4.482, 15.799], [7.277, 4.161, 19.493], [4.059, 6.578, 19.359], [9.128, 2.699, 18.044], [6.509, 6.523, 20.499], [1.324, 0.638, 14.61], [3.484, 1.14, 18.618], [1.411, 10.447, 22.127], [2.528, 10.784, 17.541], [7.25, 9.623, 11.559], [1.489, 4.656, 15.246], [-0.317, 0.936, 20.118], [9.52, 6.321, 19.451], [6.308, 8.463, 14.786], [-0.518, 4.029, 20.327], [1.09, 3.367, 13.874], [1.056, 2.969, 16.304], [6.053, 9.645, 16.217], [2.084, 5.221, 16.852], [8.894, 4.29, 18.813], [9.383, 9.136, 19.136], [4.817, 4.858, 17.468]]}, "run_times": ["melt and quench of 2 cells with the learned potential PET-MAD, 64 runs (177 atoms): 2,484 to 8,202 s each on 4 vCPUs (AMD EPYC, Intel Xeon).", "r²SCAN relaxation, 128 runs (177 atoms): 149 to 1,150 s each on 16 vCPUs (AMD EPYC, Intel Xeon).", "HSE06 single point, 4 runs (177 atoms): 838 to 1,922 s each on 16 vCPUs (AMD EPYC, Intel Xeon)."]}